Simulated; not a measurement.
{"formula": "Y2O2(O2)", "space_group": "C2/m", "property": "Seebeck coefficient against doping and temperature", "of": {"carriers": "holes"}, "method": {"name": "Boltzmann equation at a constant relaxation time, on HSE06's bands with spin–orbit coupling, as our own script fitted them to its levels and r²SCAN's", "program": "The DFT code and BoltzTraP2 26.3.1"}, "notes": ["BoltzTraP2 interpolated the bands from 451 k-points that symmetry leaves distinct, and misses further points near the edges by about 1 meV.", "Each mass is that of one parabolic band with as many holes and the same conductivity or Seebeck coefficient.", "The values without an axis are for grains of all orientations side by side. In so low a symmetry the axes are the conductivity's principal ones, which are found anew at each doping and temperature.", "While one sign of carrier conducts, the coefficient depends on how the relaxation time changes with energy, and not on its length. The second set of values has scattering in proportion to the density of states, which in doped crystals missed measurements by more, nearly always falling short, and sometimes had the wrong sign.", "Doping only moves the Fermi level in the static crystal's bands, which is crude at 10²¹ per cm³. Phonon drag and polarons are left out, and whether the crystal can be so doped or so heated isn't calculated.", "The remaining notes are on the crystal's structure and ground state.", "The gap in r²SCAN is typically 20 to 30% too narrow, by our tests."], "caution": "Some of these results are doubtful; see the notes after them.", "values": {"net_doping_per_cm3": [1e+18, 1e+19, 1e+20, 1e+21], "seebeck_coefficient_microvolt_per_K": {"300 K": [710, 512, 317, 142], "600 K": [801, 603, 405, 213], "900 K": [846, 648, 449, 254]}, "seebeck_coefficient_with_scattering_by_density_of_states_microvolt_per_K": {"300 K": [630, 432, 241, 86], "600 K": [738, 540, 343, 159], "900 K": [799, 601, 403, 213]}, "seebeck_coefficient_by_axis_microvolt_per_K": {"best conducting": {"300 K": [704, 506, 311, 136], "600 K": [810, 612, 414, 221], "900 K": [855, 656, 458, 262]}, "second": {"300 K": [722, 524, 329, 149], "600 K": [794, 596, 398, 207], "900 K": [840, 641, 443, 248]}, "third": {"300 K": [692, 494, 299, 129], "600 K": [789, 591, 393, 204], "900 K": [831, 633, 435, 239]}}, "conductivity_over_relaxation_time_1e18_per_ohm_m_s": {"300 K": [0.013, 0.13, 1.3, 12], "600 K": [0.011, 0.11, 1.1, 10], "900 K": [0.0088, 0.088, 0.87, 8.4]}, "conductivity_over_relaxation_time_by_axis_1e18_per_ohm_m_s": {"best conducting": {"300 K": [0.019, 0.19, 1.9, 17], "600 K": [0.015, 0.15, 1.4, 14], "900 K": [0.012, 0.12, 1.2, 12]}, "second": {"300 K": [0.017, 0.17, 1.7, 16], "600 K": [0.014, 0.14, 1.4, 13], "900 K": [0.011, 0.11, 1.1, 11]}, "third": {"300 K": [0.0043, 0.043, 0.42, 3.5], "600 K": [0.003, 0.03, 0.3, 2.7], "900 K": [0.0024, 0.024, 0.23, 2.2]}}, "fermi_level_below_the_valence_band_top_eV": {"300 K": [-0.14, -0.08, -0.02, 0.06], "600 K": [-0.36, -0.24, -0.12, 0.01], "900 K": [-0.59, -0.41, -0.23, -0.04]}, "conductivity_mass_in_electron_masses": {"300 K": [2.1, 2.1, 2.1, 2.3], "600 K": [2.6, 2.6, 2.7, 2.8], "900 K": [3.2, 3.2, 3.2, 3.4]}, "seebeck_mass_in_electron_masses": {"300 K": [5.4, 5.4, 5.4, 5.6], "600 K": [5.4, 5.4, 5.4, 5.4], "900 K": [5.1, 5.1, 5.1, 5.0]}, "highest_power_factor_over_relaxation_time_1e10_W_per_m_K2_s": {"300 K": 24, "600 K": 45, "900 K": 54}, "doping_at_that_power_factor_per_cm3": {"300 K": 9e+20, "600 K": 1e+21, "900 K": 1e+21}, "seebeck_coefficient_at_that_power_factor_microvolt_per_K": {"300 K": 149, "600 K": 213, "900 K": 254}, "gap_of_these_bands_eV": 5.73}, "structure": {"cell": {"a": 6.697, "b": 3.751, "c": 6.188, "beta": 96.79}, "sites": [["Y", "4i", 0.1875, 0, 0.2294], ["O", "4i", 0.1477, 0, 0.8546], ["O", "4i", 0.4104, 0, 0.559]], "relaxed_in": "r²SCAN", "starting_structure": "a calculated one from the Open Quantum Materials Database"}, "ground_state": {"method": "r²SCAN", "program": "dft", "energy_above_hull_meV_per_atom": 1, "magnetic_order": "none"}, "notes_on_the_results": {"notes": ["The bands are r²SCAN's, corrected by a fit to HSE06's own levels at 112 k-points. Near the edges the fit misses a point that is left out of it by about 18 meV, on average.", "The bands have a gap of 5.73 eV, against a gap of 4.36 eV in r²SCAN with spin–orbit coupling.", "Within 0.3 eV of their top, the valence bands have maxima at the zone-boundary point k = (0.5, 0.5, −0.5) (2 valleys), at the zone-boundary point k = (1, 0, −0.5) (one valley, 0.04 eV lower) and at the zone-boundary point k = (1, 0, −0.5) (one valley, 0.20 eV lower). Here k is in the reciprocal axes of the conventional cell. Near the conduction band's bottom the fit misses one of HSE06's own levels by 30 meV. Valleys with a barrier of under 15 meV between them count as one.", "The highest power factor is sought among the dopings of 10¹⁷ to 10²¹ per cm³ that give the coefficient the carriers' own sign, and leave the Fermi level within 0.5 eV of the gap. At 600 and 900 K it is still rising at one of those limits."], "on_the_method": {"known_error": "In our only tests with gaps over 1 eV in r²SCAN, on three oxides and TiCoSb, whose gaps reach 2.2 eV, it fell short of all 14 measured coefficients, typically by a third."}}, "run_times": {"this_property": ["r²SCAN+SOC single point with band energies, 4 runs (6 atoms, 120 k-points): from 8 s (bands at 151 k-points) to 10 s (bands at 75 k-points) on 16 vCPUs (AMD EPYC), summing to 36 s.", "r²SCAN+SOC single point with band energies, 3 runs (6 atoms, 120 k-points): from 9 s (bands at 25 k-points) to 12 s (bands at 27 k-points) on 4 vCPUs (AMD EPYC), summing to 30 s.", "Gaussian-process model of a hybrid's correction to the bands, 5 runs: 1 to 2 s each on 4 vCPUs, summing to 7 s.", "HSE06+SOC single point with band energies, 4 runs (6 atoms, 75 k-points, light settings): from 29 s (bands at 20 k-points) to 40 s (bands at 28 k-points) on 16 vCPUs (AMD EPYC), summing to 2.2 min.", "BoltzTraP2, band interpolation and Boltzmann transport (6 atoms, 6 bands, 451 irreducible k-points): 13 s on 4 vCPUs (Intel Xeon).", "BoltzTraP2, band interpolation and search for valleys (6 atoms, 6 bands, 451 irreducible k-points): 8 s on 4 vCPUs (Intel Xeon).", "Together these used 49 vCPU-minutes."]}}